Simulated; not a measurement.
{"formula": "Cs3Bi3USe8", "space_group": "R-3m", "property": "relaxed structure and formation energy", "method": {"name": "r²SCAN+rVV10", "program": "dft", "known_error": "On compounds of Pa to Cm in our tests, with or without rVV10, it missed over 50 measured formation enthalpies by 0.07 to 0.08 eV per atom and 147 volumes by 2.2% on average. Its competing phases and elements may have used any of our builds. Put on one zero, their energies agreed within 0.13 meV per atom in nine of ten, but about one magnetic run in fifty ended in another state."}, "notes": ["A learned potential took the relaxation's first steps, and DFT finished it. No distortion of lower symmetry was looked for, except any that an order of spins or orbitals brings, so the crystal may be unstable against one.", "The values with spin–orbit coupling rest on a further run, with no atom moved and the spins started along c. All the others leave it out. With Pa to Cm we haven't tested the coupling's effect on the formation energy against measurement, and it can differ much between functionals and between programs.", "The hull is built from a list of measured and predicted phases of these elements, in the same method. Most of those were relaxed by a learned potential and then loosely by DFT, which in a few left the potential's cell as it was.", "In our tests the cohesive energies of Th to Cm missed by up to 1 eV per atom.", "Without spin–orbit coupling, which lowers free atoms of Tl, Pb, Bi and Po, the cohesive energy is too high.", "A label such as Se1 counts that element's sites, in the structure's order.", "The formation energy is relative to bcc Cs, rhombohedral Bi, α-U and trigonal Se.", "Our list of phases has no other structure of this formula, so none was compared.", "A partly filled 5f shell has several states in r²SCAN, and a calculation can end in one that is up to 0.1 eV per atom above the lowest, with another gap and another ranking of the magnetic orders.", "The moments on uranium are the spins alone, without the orbital moment, which opposes the spin and is usually as large or larger. The real moments on uranium, and their order, may be quite different, or they may vanish.", "Uranium has no stable isotope, so this crystal is radioactive.", "Its gap is called direct or indirect in the zone of the magnetic cell, which is twice as large as the crystal's primitive cell and folds its bands. r²SCAN puts the filled 5f levels of uranium too high and the empty ones too low, so the real gap may be much wider than r²SCAN's.", "Its band edges weren't searched for again with spin–orbit coupling, so its gap with that may be too wide. Its two gaps alone don't show whether spin–orbit coupling has inverted the bands.", "With spin–orbit coupling a gap in r²SCAN+rVV10 is usually too narrow, unless the bands are inverted, so it needn't be nearer the real one than the gap without.", "r²SCAN+rVV10 can choose the wrong magnetic order, or give one to a crystal that really has none."], "caution": "Some of these results are doubtful; see the notes after them.", "structure": {"cell": {"a": 8.484, "c": 25.466}, "sites": [["Cs", "9d", 0.5, 0, 0.5], ["Bi", "9e", 0.5, 0, 0], ["U", "3a", 0, 0, 0], ["Se", "6c", 0, 0, 0.2688], ["Se", "18h", 0.1619, 0.8381, 0.0625]], "relaxed_in": "r²SCAN+rVV10", "before_relaxation": {"source": "a calculated one from the Alexandria database", "space_group": "R-3m", "cell": {"a": 8.615, "c": 25.736}, "sites": [["Cs", "9d", 0.5, 0, 0.5], ["Bi", "9e", 0.5, 0, 0], ["U", "3a", 0, 0, 0], ["Se", "6c", 0, 0, 0.2694], ["Se", "18h", 0.1603, 0.8397, 0.0615]]}}, "values": {"formation_energy_eV_per_atom": -1.052, "energy_above_hull_meV_per_atom": 4, "cohesive_energy_eV_per_atom": 3.56, "band_gap_eV": 0.96, "gap_is_direct": false, "least_direct_gap_eV": 1.02, "density_g_per_cm3": 5.95, "volume_Å3_per_atom": 35.27, "magnetic_order": "antiferromagnetic", "kind_of_order_is_decided_in_this_method": true, "net_moment_μB_per_formula_unit": 0.0, "formation_energy_with_spin_orbit_eV_per_atom": -0.991, "band_gap_with_spin_orbit_eV": 0.5, "dimensions_of_bonding": 3, "is_polar": false, "nearest_neighbours_Å": {"U–Se": 2.86, "Bi–Se": 2.95, "Cs–Se": 3.57}, "neighbours": {"Cs": "6 Se (2 at 3.57 and 4 at 3.59 Å)", "Bi": "6 Se at 2.95 Å [BiSe₆ octahedron, angles 85 to 95°]", "U": "6 Se at 2.86 Å [USe₆ octahedron]", "Se1": "3 Bi at 2.95 Å and 3 Cs at 3.57 Å", "Se2": "1 U at 2.86 Å, 2 Bi at 2.95 Å and 2 Cs at 3.59 Å"}, "lowest_mixture_of_other_formulas": [{"formula": "Cs2Bi2USe6", "space_group": "C2/m", "share_of_atoms": 0.733, "formation_energy_eV_per_atom": -1.104, "structure_is_from": "Alexandria"}, {"formula": "CsBiSe2", "space_group": "R-3m", "share_of_atoms": 0.267, "formation_energy_eV_per_atom": -0.924, "structure_is_by_analogy": true}], "energy_above_that_mixture_meV_per_atom": 4}, "notes_on_the_results": {"notes": ["Through its 6 Se, Bi shares edges with 4 Bi and 2 U. Through its 6 Se, U shares edges with 6 Bi. That count leaves out Cs.", "The relaxed crystal is itself among the listed phases, one from Alexandria.", "In its magnetic order, a distortion strains the crystal by up to 0.2%, which is averaged out in the structure that is given."]}, "run_times": {"relaxation_and_ground_state": ["The learned potential PET-OMat, first guess at the structure, which DFT may not use (15 atoms): 11 s on 4 vCPUs (AMD EPYC).", "r²SCAN+rVV10 single point (15 atoms, 25 k-points, spin-polarised): 2.9 min on 4 vCPUs (Intel Xeon).", "r²SCAN+rVV10 single point, 4 runs (spin-polarised): from 36 s (15 atoms, 50 k-points, light settings) to 2.2 min (30 atoms, 25 k-points, light settings) on 16 vCPUs (Intel Xeon), summing to 4.8 min.", "r²SCAN+rVV10 relaxation, 4 runs (spin-polarised): from 2.4 min (15 atoms, 108 k-points, 2 steps) to 9.8 min (30 atoms, 18 k-points, 6 steps) on 16 vCPUs (Intel Xeon), summing to 23 min.", "r²SCAN+rVV10 single point (15 atoms, 50 k-points, light settings): 33 s on 4 vCPUs (Intel Xeon).", "r²SCAN+rVV10 single point, 2 runs (30 atoms, 32 k-points, spin-polarised, light settings): 25 to 42 s each on 16 vCPUs (Intel Xeon).", "r²SCAN+rVV10 single point with band energies, 3 runs (30 atoms, spin-polarised): from 59 s (12 k-points, bands at 10 k-points) to 3.6 min (36 k-points, bands at 77 k-points) on 16 vCPUs (Intel Xeon), summing to 6.2 min.", "r²SCAN+rVV10+SOC single point with band energies (30 atoms, 12 k-points, bands at 10 k-points): 3.9 min on 16 vCPUs (Intel Xeon).", "Together these used 11 vCPU-hours."]}}